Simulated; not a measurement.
{"series": "Ions by the loss of X from TiFX, in the gas", "what_changes": "the ligand X", "about": "These values are gathered from the members' own records, and the series may have further members that aren't given here. A pair of members is compared in the methods that have both. The methods disagree on it if two put it in opposite orders, each by more than any stated margin, and it's otherwise too close to tell if one is within that margin. Signs are counted likewise. A percentage is null where the mean size is within the margin. Agreement between methods doesn't show that they're right.", "quantities": [{"quantity": "the threshold at 0 K of dissociative attachment, with the electron on what is lost, in eV", "methods_and_checks": ["A threshold is the least energy that an electron has to bring for the parts at rest, with no barrier or resonance calculated, and a negative one means that the step gives out energy. Single points in PySCF, in a triple-zeta basis with diffuse functions (quadruple zeta for CCSD(T)), on ωB97X-D3(BJ) structures, with a shared spin–orbit shift and, unless the value is vertical, zero-point energy. A member may never have been made. Each ion has the lowest form that any start reached. Other isomers weren't searched for, and may lie lower. Thresholds of attachment aren't checked against measurements."], "members": [{"member": "e⁻ + TiCpF → TiF + Cp⁻ (X = Cp)", "ωB97M-V": 2.61, "PBE0-D3(BJ)": 2.6, "r²SCAN-D4": 2.6, "B2GP-PLYP-D3(BJ)": 2.69, "CCSD(T)": 2.89}, {"member": "e⁻ + TiHF → TiF + H⁻ (X = H)", "ωB97M-V": 2.09, "PBE0-D3(BJ)": 2.08, "r²SCAN-D4": 2.06, "B2GP-PLYP-D3(BJ)": 2.25, "CCSD(T)": 2.17}, {"member": "e⁻ + TiMeF → TiF + CH3⁻ (X = Me)", "ωB97M-V": 2.7, "PBE0-D3(BJ)": 2.73, "r²SCAN-D4": 2.74, "B2GP-PLYP-D3(BJ)": 2.76, "CCSD(T)": 2.8}, {"member": "e⁻ + TiF2 → TiF + F⁻ (X = F)", "ωB97M-V": 3.06, "PBE0-D3(BJ)": 3.04, "r²SCAN-D4": 3.16, "B2GP-PLYP-D3(BJ)": 3.1, "CCSD(T)": 3.24}, {"member": "e⁻ + TiFCl → TiF + Cl⁻ (X = Cl)", "ωB97M-V": 1.38, "PBE0-D3(BJ)": 1.37, "r²SCAN-D4": 1.41, "B2GP-PLYP-D3(BJ)": 1.49, "CCSD(T)": 1.56}, {"member": "e⁻ + TiF(NH2) → TiF + NH2⁻ (X = NH2, amido)", "ωB97M-V": 3.33, "PBE0-D3(BJ)": 3.37, "r²SCAN-D4": 3.41, "B2GP-PLYP-D3(BJ)": 3.4, "CCSD(T)": 3.47}, {"member": "e⁻ + TiF(NMe2) → TiF + NMe2⁻ (X = NMe2, dimethylamido)", "ωB97M-V": 2.98, "PBE0-D3(BJ)": 3.02, "r²SCAN-D4": 3.08, "B2GP-PLYP-D3(BJ)": 3.14, "CCSD(T)": 3.28}, {"member": "e⁻ + TiF(OH) → TiF + OH⁻ (X = OH, hydroxo)", "ωB97M-V": 3.49, "PBE0-D3(BJ)": 3.5, "r²SCAN-D4": 3.56, "B2GP-PLYP-D3(BJ)": 3.57, "CCSD(T)": 3.67}], "agreement": {"margin": 0.05, "all methods": {"on_each_member's_sign": {"agree": 8, "disagree": 0}, "on_each_pair's_order": {"agree": 26, "disagree": 1, "too_close_to_tell": 1}}, "PBE0-D3(BJ) against ωB97M-V": {"on_each_member's_sign": {"agree": 8, "disagree": 0}, "on_each_pair's_order": {"agree": 27, "disagree": 0, "too_close_to_tell": 1}, "mean_difference": 0.00875, "mean_absolute_difference_as_percent_of_the_mean_size": 0.8, "mean_absolute_difference_in_changes_between_members_as_percent_of_their_mean_size": 3.6}, "r²SCAN-D4 against ωB97M-V": {"on_each_member's_sign": {"agree": 8, "disagree": 0}, "on_each_pair's_order": {"agree": 28, "disagree": 0}, "mean_difference": 0.0475, "mean_absolute_difference_as_percent_of_the_mean_size": 2.1, "mean_absolute_difference_in_changes_between_members_as_percent_of_their_mean_size": 7.3}, "B2GP-PLYP-D3(BJ) against ωB97M-V": {"on_each_member's_sign": {"agree": 8, "disagree": 0}, "on_each_pair's_order": {"agree": 27, "disagree": 0, "too_close_to_tell": 1}, "mean_difference": 0.095, "mean_absolute_difference_as_percent_of_the_mean_size": 3.5, "mean_absolute_difference_in_changes_between_members_as_percent_of_their_mean_size": 6.5}, "CCSD(T) against ωB97M-V": {"on_each_member's_sign": {"agree": 8, "disagree": 0}, "on_each_pair's_order": {"agree": 26, "disagree": 1, "too_close_to_tell": 1}, "mean_difference": 0.18, "mean_absolute_difference_as_percent_of_the_mean_size": 6.7, "mean_absolute_difference_in_changes_between_members_as_percent_of_their_mean_size": 11.3}}}, {"quantity": "the threshold at 0 K of dissociative ionisation, in eV", "methods_and_checks": ["A threshold is the least energy that an electron has to bring for the parts at rest, with no barrier or resonance calculated, and a negative one means that the step gives out energy. Single points in PySCF, in a triple-zeta basis with diffuse functions (quadruple zeta for CCSD(T)), on ωB97X-D3(BJ) structures, with a shared spin–orbit shift and, unless the value is vertical, zero-point energy. A member may never have been made. Each ion has the lowest form that any start reached. Other isomers weren't searched for, and may lie lower. The check that follows covers only the members that are marked as within it. On 16 measured thresholds of dissociative ionisation (of halomethanes, three hydrides and three carbonyls), ωB97M-V is off by a mean of 0.25 eV (2.1%), which passes the limit of 3% that was set beforehand, as do its trends."], "members": [{"member": "e⁻ + TiCpF → TiF⁺ + Cp + 2 e⁻ (X = Cp)", "note": "ωB97M-V is 0.41 eV from CCSD(T) for this value, so the main value is unsure.", "ωB97M-V": 11.22, "PBE0-D3(BJ)": 11.34, "r²SCAN-D4": 11.42, "B2GP-PLYP-D3(BJ)": 11.42, "CCSD(T)": 11.62}, {"member": "e⁻ + TiHF → TiF⁺ + H + 2 e⁻ (X = H)", "ωB97M-V": 9.68, "PBE0-D3(BJ)": 9.67, "r²SCAN-D4": 9.87, "B2GP-PLYP-D3(BJ)": 9.64, "CCSD(T)": 9.82}, {"member": "e⁻ + TiMeF → TiF⁺ + CH3 + 2 e⁻ (X = Me)", "ωB97M-V": 9.58, "PBE0-D3(BJ)": 9.66, "r²SCAN-D4": 9.74, "B2GP-PLYP-D3(BJ)": 9.6, "CCSD(T)": 9.77}, {"member": "e⁻ + TiF2 → TiF⁺ + F + 2 e⁻ (X = F)", "ωB97M-V": 13.21, "PBE0-D3(BJ)": 13.26, "r²SCAN-D4": 13.58, "B2GP-PLYP-D3(BJ)": 13.34, "CCSD(T)": 13.51}, {"member": "e⁻ + TiFCl → TiF⁺ + Cl + 2 e⁻ (X = Cl)", "ωB97M-V": 11.79, "PBE0-D3(BJ)": 11.89, "r²SCAN-D4": 12.12, "B2GP-PLYP-D3(BJ)": 11.89, "CCSD(T)": 12.0}, {"member": "e⁻ + TiF(NH2) → TiF⁺ + NH2 + 2 e⁻ (X = NH2, amido)", "ωB97M-V": 10.82, "PBE0-D3(BJ)": 10.91, "r²SCAN-D4": 11.08, "B2GP-PLYP-D3(BJ)": 10.93, "CCSD(T)": 11.12}, {"member": "e⁻ + TiF(NMe2) → TiF⁺ + NMe2 + 2 e⁻ (X = NMe2, dimethylamido)", "note": "ωB97M-V is 0.45 eV from CCSD(T) for this value, so the main value is unsure.", "ωB97M-V": 10.27, "PBE0-D3(BJ)": 10.42, "r²SCAN-D4": 10.62, "B2GP-PLYP-D3(BJ)": 10.49, "CCSD(T)": 10.72}, {"member": "e⁻ + TiF(OH) → TiF⁺ + OH + 2 e⁻ (X = OH, hydroxo)", "note": "ωB97M-V is 0.36 eV from CCSD(T) for this value, so the main value is unsure.", "ωB97M-V": 12.02, "PBE0-D3(BJ)": 12.08, "r²SCAN-D4": 12.31, "B2GP-PLYP-D3(BJ)": 12.2, "CCSD(T)": 12.37}], "agreement": {"margin": 0.05, "all methods": {"on_each_member's_sign": {"agree": 8, "disagree": 0}, "on_each_pair's_order": {"agree": 27, "disagree": 0, "too_close_to_tell": 1}}, "PBE0-D3(BJ) against ωB97M-V": {"on_each_member's_sign": {"agree": 8, "disagree": 0}, "on_each_pair's_order": {"agree": 27, "disagree": 0, "too_close_to_tell": 1}, "mean_difference": 0.08, "mean_absolute_difference_as_percent_of_the_mean_size": 0.7, "mean_absolute_difference_in_changes_between_members_as_percent_of_their_mean_size": 3.8}, "r²SCAN-D4 against ωB97M-V": {"on_each_member's_sign": {"agree": 8, "disagree": 0}, "on_each_pair's_order": {"agree": 28, "disagree": 0}, "mean_difference": 0.269, "mean_absolute_difference_as_percent_of_the_mean_size": 2.4, "mean_absolute_difference_in_changes_between_members_as_percent_of_their_mean_size": 6.4}, "B2GP-PLYP-D3(BJ) against ωB97M-V": {"on_each_member's_sign": {"agree": 8, "disagree": 0}, "on_each_pair's_order": {"agree": 27, "disagree": 0, "too_close_to_tell": 1}, "mean_difference": 0.115, "mean_absolute_difference_as_percent_of_the_mean_size": 1.1, "mean_absolute_difference_in_changes_between_members_as_percent_of_their_mean_size": 7.1}, "CCSD(T) against ωB97M-V": {"on_each_member's_sign": {"agree": 8, "disagree": 0}, "on_each_pair's_order": {"agree": 27, "disagree": 0, "too_close_to_tell": 1}, "mean_difference": 0.292, "mean_absolute_difference_as_percent_of_the_mean_size": 2.6, "mean_absolute_difference_in_changes_between_members_as_percent_of_their_mean_size": 8.7}}}, {"quantity": "the threshold at 0 K of dissociative attachment, with the electron on what remains, in eV", "methods_and_checks": ["A threshold is the least energy that an electron has to bring for the parts at rest, with no barrier or resonance calculated, and a negative one means that the step gives out energy. Single points in PySCF, in a triple-zeta basis with diffuse functions (quadruple zeta for CCSD(T)), on ωB97X-D3(BJ) structures, with a shared spin–orbit shift and, unless the value is vertical, zero-point energy. A member may never have been made. Each ion has the lowest form that any start reached. Other isomers weren't searched for, and may lie lower. Thresholds of attachment aren't checked against measurements."], "members": [{"member": "e⁻ + TiCpF → TiF⁻ + Cp (X = Cp)", "ωB97M-V": 3.43, "PBE0-D3(BJ)": 3.53, "r²SCAN-D4": 3.56, "B2GP-PLYP-D3(BJ)": 3.62, "CCSD(T)": 3.61}, {"member": "e⁻ + TiHF → TiF⁻ + H (X = H)", "ωB97M-V": 1.89, "PBE0-D3(BJ)": 1.86, "r²SCAN-D4": 2.02, "B2GP-PLYP-D3(BJ)": 1.84, "CCSD(T)": 1.81}, {"member": "e⁻ + TiMeF → TiF⁻ + CH3 (X = Me)", "ωB97M-V": 1.79, "PBE0-D3(BJ)": 1.86, "r²SCAN-D4": 1.88, "B2GP-PLYP-D3(BJ)": 1.8, "CCSD(T)": 1.76}, {"member": "e⁻ + TiF2 → TiF⁻ + F (X = F)", "ωB97M-V": 5.43, "PBE0-D3(BJ)": 5.45, "r²SCAN-D4": 5.72, "B2GP-PLYP-D3(BJ)": 5.54, "CCSD(T)": 5.5}, {"member": "e⁻ + TiFCl → TiF⁻ + Cl (X = Cl)", "ωB97M-V": 4.0, "PBE0-D3(BJ)": 4.08, "r²SCAN-D4": 4.26, "B2GP-PLYP-D3(BJ)": 4.08, "CCSD(T)": 3.99}, {"member": "e⁻ + TiF(NH2) → TiF⁻ + NH2 (X = NH2, amido)", "ωB97M-V": 3.03, "PBE0-D3(BJ)": 3.11, "r²SCAN-D4": 3.22, "B2GP-PLYP-D3(BJ)": 3.13, "CCSD(T)": 3.11}, {"member": "e⁻ + TiF(NMe2) → TiF⁻ + NMe2 (X = NMe2, dimethylamido)", "ωB97M-V": 2.48, "PBE0-D3(BJ)": 2.62, "r²SCAN-D4": 2.76, "B2GP-PLYP-D3(BJ)": 2.69, "CCSD(T)": 2.71}, {"member": "e⁻ + TiF(OH) → TiF⁻ + OH (X = OH, hydroxo)", "ωB97M-V": 4.23, "PBE0-D3(BJ)": 4.27, "r²SCAN-D4": 4.45, "B2GP-PLYP-D3(BJ)": 4.39, "CCSD(T)": 4.36}], "agreement": {"margin": 0.05, "all methods": {"on_each_member's_sign": {"agree": 8, "disagree": 0}, "on_each_pair's_order": {"agree": 27, "disagree": 0, "too_close_to_tell": 1}}, "PBE0-D3(BJ) against ωB97M-V": {"on_each_member's_sign": {"agree": 8, "disagree": 0}, "on_each_pair's_order": {"agree": 27, "disagree": 0, "too_close_to_tell": 1}, "mean_difference": 0.0625, "mean_absolute_difference_as_percent_of_the_mean_size": 2.1, "mean_absolute_difference_in_changes_between_members_as_percent_of_their_mean_size": 4.1}, "r²SCAN-D4 against ωB97M-V": {"on_each_member's_sign": {"agree": 8, "disagree": 0}, "on_each_pair's_order": {"agree": 28, "disagree": 0}, "mean_difference": 0.199, "mean_absolute_difference_as_percent_of_the_mean_size": 6.1, "mean_absolute_difference_in_changes_between_members_as_percent_of_their_mean_size": 6.1}, "B2GP-PLYP-D3(BJ) against ωB97M-V": {"on_each_member's_sign": {"agree": 8, "disagree": 0}, "on_each_pair's_order": {"agree": 27, "disagree": 0, "too_close_to_tell": 1}, "mean_difference": 0.101, "mean_absolute_difference_as_percent_of_the_mean_size": 3.5, "mean_absolute_difference_in_changes_between_members_as_percent_of_their_mean_size": 7.0}, "CCSD(T) against ωB97M-V": {"on_each_member's_sign": {"agree": 8, "disagree": 0}, "on_each_pair's_order": {"agree": 27, "disagree": 0, "too_close_to_tell": 1}, "mean_difference": 0.0713, "mean_absolute_difference_as_percent_of_the_mean_size": 3.1, "mean_absolute_difference_in_changes_between_members_as_percent_of_their_mean_size": 8.7}}}]}